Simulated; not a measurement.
{"formula": "ZrSeS", "space_group": "P2_1/m", "property": "lattice thermal conductivity", "of": {"temperature_K": 300}, "method": {"name": "the phonons' Boltzmann equation with three-phonon, four-phonon and isotope scattering, and wave-like tunnelling between branches, on forces from r²SCAN+rVV10", "program": "The DFT code, phono3py 4.13 and FourPhonon 1.3, with our own scripts for the force constants", "known_error": "In our test of r²SCAN+rVV10 near 300 K on 14 crystals of layers or chains, and none of molecules, it was typically a factor of 1.4 from the measured value, and mostly too high."}, "notes": ["Se and S are ordered here on sites with like surroundings, over which a real sample may mix them at random. The conductivity is the ordered model's. Scattering by disorder is left out, so the disordered alloy's may be several times lower, above all where it mixes unlike masses.", "The conductivity is a mean over directions, for the perfect lattice as it is at 0 K, whether or not that survives to this temperature.", "The force constants were fitted to the forces in 244 randomly displaced supercells, with Born charges found by perturbation theory with r²SCAN.", "Across weak bonds the value is the least sure: in three layered crystals, other random supercells moved it by 11 to 24%, and the ratio of the best direction to the worst by up to 37%.", "The strongest bonds set the cubic forces' share, which says little of a loosely held atom.", "The carriers' medians are weighted by the heat that each mode carries, and that of the free path needn't be the product of the other two. These medians follow whichever modes still carry the heat, so more scattering can raise them.", "The carriers' speed along a direction is only its part that way, and the figures that name no direction are of the mean.", "Branches are counted from the lowest at each wavevector.", "The phonons' mesh has 2,057 wavevectors, and a listed mode's share of the heat is that of all its equivalent wavevectors together. The modes nearest Γ also stand for the longer waves that the mesh misses, so their shares, and those of the lowest frequencies, depend on the mesh.", "Tunnelling between branches is in the conductivity, and is left out of the shares of the heat and of the medians.", "Wavevectors q are in the reciprocal axes of the conventional cell."], "caution": "The crystal's structure or ground state is in some doubt; see the notes after the results.", "structure": {"cell": {"a": 6.459, "b": 3.732, "c": 6.075, "beta": 90.66}, "sites": [["Zr", "2e", 0.2452, 0.25, 0.0046], ["Se", "2e", 0.5866, 0.25, 0.2603], ["S", "2e", 0.9141, 0.25, 0.7647]], "relaxed_in": "r²SCAN+rVV10", "starting_structure": "a calculated one from the Alexandria database"}, "values": {"conductivity_W_per_m_K": 8.1, "conductivity_by_axis_W_per_m_K": {"a": 11, "b": 11, "c": 2.3}, "isotopically_pure_conductivity_W_per_m_K": 8.2, "conductivity_in_100_nm_grains_W_per_m_K": 4.6, "conductivity_by_axis_within_one_100_nm_grain_W_per_m_K": {"a": 6.1, "b": 6.7, "c": 1.1}, "frequency_below_which_heat_is_carried_in_100_nm_grains_cm-1": {"50%": 72, "90%": 135}, "percent_of_heat_by_the_lowest_three_branches_in_100_nm_grains": 55, "lattice_thermal_diffusivity_mm2_per_s": 5.1, "isochoric_heat_capacity_MJ_per_m3_K": 1.57, "heat_carriers": {"median_free_path_nm": 59, "median_speed_km_per_s": 3.0, "median_lifetime_ps": 22, "percent_of_heat_capacity_that_carries_half_the_heat": 1.6}, "heat_carriers_along_the_best_direction": {"median_speed_km_per_s": 2.5, "median_lifetime_ps": 17, "percent_of_heat_capacity_that_carries_half_the_heat": 1.1}, "heat_carriers_along_the_worst_direction": {"median_speed_km_per_s": 1.6, "median_lifetime_ps": 57, "percent_of_heat_capacity_that_carries_half_the_heat": 0.17}, "frequency_below_which_heat_is_carried_cm-1": {"50%": 44, "90%": 122}, "percent_of_heat_by_frequency_cm-1": {"0 to 20": 12, "20 to 40": 35, "40 to 60": 17, "60 to 80": 7, "80 to 100": 9, "100 to 120": 9, "120 to 140": 6, "140 to 160": 1, "over 160": 4}, "percent_of_heat_by_branch": {"1": 20, "2": 21, "3": 29, "4": 16, "5": 8, "6": 1, "7 to 18": 5}, "modes_that_carry_the_most_heat": [{"branch": 3, "at": "q = (0, 1/17, 1/11)", "equivalent_wavevectors": 4, "frequency_cm-1": 29, "speed_km_per_s": 5.0, "lifetime_ps": 94, "percent_of_heat": 2.7}, {"branch": 3, "at": "q = (0, 1/17, 0)", "equivalent_wavevectors": 2, "frequency_cm-1": 28, "speed_km_per_s": 5.2, "lifetime_ps": 120, "percent_of_heat": 2.4}, {"branch": 3, "at": "q = (1/11, 0, 0)", "equivalent_wavevectors": 2, "frequency_cm-1": 25, "speed_km_per_s": 5.2, "lifetime_ps": 110, "percent_of_heat": 1.9}, {"branch": 2, "at": "q = (0, 1/17, 1/11)", "equivalent_wavevectors": 4, "frequency_cm-1": 19, "speed_km_per_s": 3.2, "lifetime_ps": 130, "percent_of_heat": 1.5}, {"branch": 3, "at": "q = (1/11, 0, −1/11)", "equivalent_wavevectors": 2, "frequency_cm-1": 25, "speed_km_per_s": 4.9, "lifetime_ps": 110, "percent_of_heat": 1.5}, {"branch": 2, "at": "q = (1/11, 0, 0)", "equivalent_wavevectors": 2, "frequency_cm-1": 16, "speed_km_per_s": 3.3, "lifetime_ps": 210, "percent_of_heat": 1.4}, {"branch": 2, "at": "q = (0, 1/17, 0)", "equivalent_wavevectors": 2, "frequency_cm-1": 18, "speed_km_per_s": 3.4, "lifetime_ps": 170, "percent_of_heat": 1.3}, {"branch": 3, "at": "q = (1/11, 0, 1/11)", "equivalent_wavevectors": 2, "frequency_cm-1": 27, "speed_km_per_s": 4.8, "lifetime_ps": 98, "percent_of_heat": 1.3}], "heat_capacity_weighted_anharmonic_linewidth_percent_of_frequency": 3.6, "cubic_forces_at_classical_thermal_displacements_percent_of_harmonic": 18, "four_phonon_percent_of_heat_carrying_phonons_scattering": 9, "tunnelling_percent_of_conductivity": 2}, "ground_state": {"method": "r²SCAN+rVV10", "program": "dft", "energy_above_hull_meV_per_atom": 2, "magnetic_order": "none"}, "notes_on_the_results": {"notes": ["The conductivity would be 11% higher without four-phonon scattering, and 4% lower in the relaxation-time approximation.", "Our own correction for the longest sound waves, which phono3py's mesh samples poorly, gives 9% of the conductivity.", "The grains' walls are taken to scatter every phonon. The conductivity in grains includes 0.14 W/(m K) of tunnelling, which was calculated again with the walls' scattering added to the modes' widths. The values by axis within one grain include tunnelling.", "By the fitted force constants, the lowest optical mode at Γ is 68 cm⁻¹, with 72% of its kinetic energy on Zr and 22% on Se; and the lowest mode of the waves that double the cell, at q = (0, 0, 1/2), is 26 cm⁻¹, moving the atoms mostly along b, with 48% of its kinetic energy on Zr, 36% on Se and 15% on S. Under 40 cm⁻¹ the fit can be off by tens of cm⁻¹, and can hide a weak instability. A mode can be low because its atoms are heavy, so these shares needn't show which atom is held most loosely.", "A separate calculation of its harmonic spectrum, by frozen waves, found no imaginary mode at its own wavevectors.", "The remaining notes are on the crystal's structure and ground state.", "At its size, the gap in r²SCAN+rVV10 is typically 20 to 40% too narrow, by our tests, and can be under half the real one."]}, "run_times": {"this_property": ["Drawing of randomly displaced supercells: 2 s on 4 vCPUs (AMD EPYC).", "r²SCAN+rVV10 single point, 150 runs: from 13 s (18 atoms, 15 k-points) to 25 s (30 atoms, 2×2×2 k-mesh) on 4 vCPUs (AMD EPYC), summing to 48 min.", "r²SCAN+rVV10 single point, 98 runs: from 5 s (30 atoms, 10 k-points) to 17 s (30 atoms, 3×3×3 k-mesh) on 16 vCPUs (AMD EPYC), summing to 16 min.", "r²SCAN DFPT permittivity and Born charges with their ground state (6 atoms, 168 k-points, further k-points of its own for the field's response): 29 s on 16 vCPUs (AMD EPYC).", "phono3py and FourPhonon, phonon Boltzmann transport with three-phonon scattering and randomly sampled four-phonon processes, after a fit of force constants to given forces (6 atoms, 2,057 three-phonon q-points): 6.7 min on 16 vCPUs (AMD EPYC).", "Together these used 9.3 vCPU-hours."]}}